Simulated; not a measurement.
{"formula": "MnTiF6", "space_group": "R-3", "property": "band gap", "method": {"name": "HSE06, without phonons or spin–orbit coupling", "program": "dft", "known_error": "In our tests on 44 magnetic insulators of 3d metals, HSE06 missed the measured gap, mostly an edge of absorption, by 0.7 eV on average, and was usually too wide."}, "notes": ["Whether the gap is direct is judged in the zone of the magnetic cell, which is twice as large as the crystal's primitive cell and folds its bands.", "Excitations within a partly filled d shell can absorb light far below this gap.", "The remaining notes are on the crystal's structure and ground state.", "r²SCAN+U can choose the wrong magnetic order, or give one to a crystal that really has none."], "values": {"band_gap_eV": 3.94, "gap_type": "direct", "least_direct_gap_eV": 3.94, "sizes_of_the_largest_moments_within_atomic_spheres_μB": {"Mn": 4.27}}, "structure": {"cell": {"a": 5.291, "c": 13.864}, "sites": [["Mn", "3a", 0, 0, 0], ["Ti", "3b", 0, 0, 0.5], ["F", "18f", 0.0209, 0.4083, 0.245]], "relaxed_in": "r²SCAN+U (U = 1.7 eV on Mn and 1.4 eV on Ti)", "starting_structure": "a calculated one, made by putting other elements into a structure from the Materials Project or the Crystallography Open Database and relaxing it with the learned potential PET-OMat"}, "ground_state": {"method": "r²SCAN+U", "program": "dft", "energy_above_hull_meV_per_atom": 0, "band_gap_eV": 2.78, "magnetic_order": "antiferromagnetic"}, "run_times": {"this_property": ["HSE06 single point (16 atoms, 32 k-points, spin-polarised): 13 s on 16 vCPUs (AMD EPYC)."]}}